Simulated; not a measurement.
{"formula": "GeS", "space_group": "Cmcm", "property": "phonon spectrum", "method": {"name": "harmonic phonons by finite displacements in r²SCAN+rVV10", "program": "Our DFT code for the forces and phonopy 4.13 for the dynamical matrices, with our own scripts for the force constants, their interpolation and the sums", "known_error": "In our tests of r²SCAN, 11 of 136 crystals with a measured structure had an imaginary mode, and in 7 crystals whose lowest mode was at 20i to 73i cm⁻¹, VASP's lay within 9 cm⁻¹ of it. Those tests had phonopy's usual interpolation, and not this one, which hasn't been tested against measurement. It's least sure for the softest sound waves, which it can make too stiff or too soft, above all in layers, chains or molecules."}, "notes": ["The force constants are from frozen waves at 12 distinct wavevectors, on a superlattice that is at least 10 Å across.", "The LO–TO splitting is from Born charges and ε∞ found by perturbation theory in our DFT code with r²SCAN.", "The optical frequencies at Γ are without the shift of the longitudinal modes.", "The zone's boundary is listed only where a wave doubles the cell.", "A negative frequency is an imaginary one.", "Wavevectors q are in the reciprocal axes of the conventional cell. After ≡ comes the shortest equivalent one."], "caution": "Some of these results are doubtful; see the notes after them.", "values": {"has_imaginary_modes": true, "most_imaginary_frequency_cm-1": -156, "most_imaginary_at": "Γ", "highest_frequency_cm-1": 341, "optical_frequencies_at_gamma_cm-1": [-156, -145, -60, -41, 107, 183, 185, 295, 299], "highest_longitudinal_frequency_at_gamma_cm-1": 339, "frequencies_at_zone_boundary_cm-1": {"q = (1, 0, 0) ≡ (0, 1, 0)": [-145, -136, -60, -53, 29, 43, 74, 114, 176, 182, 293, 341], "q = (1/2, 1/2, 1/2)": [-112, -112, -52, -52, 88, 88, 102, 102, 193, 193, 299, 299], "q = (1/2, 1/2, 0)": [67, 73, 90, 92, 153, 159, 206, 210, 228, 231, 302, 308], "q = (1, 0, 1/2) ≡ (0, 1, 1/2)": [69, 69, 90, 90, 156, 156, 209, 209, 227, 227, 307, 307], "q = (0, 0, 1/2)": [69, 69, 86, 86, 157, 157, 212, 212, 231, 231, 300, 300]}, "dispersion_cm-1": {"(ζ, 0, 0)": {"ζ = 0": [-156, -60, -41, 0, 0, 0, 107, 183, 185, 240, 295, 299], "ζ = 1/4*": [-89, 39, 50, 94, 102, 105, 118, 206, 210, 233, 297, 302], "ζ = 1/2": [68, 73, 84, 98, 152, 159, 207, 210, 227, 232, 296, 312], "ζ = 3/4*": [-64, -31, 57, 78, 112, 114, 123, 184, 202, 213, 294, 328], "ζ = 1": [-145, -136, -60, -53, 29, 43, 74, 114, 176, 182, 293, 341]}, "(0, ζ, 0)": {"ζ = 0": [-156, -145, -60, -41, 0, 0, 0, 107, 183, 185, 299, 339], "ζ = 1/4*": [-153, -145, -60, -43, 13, 16, 29, 108, 183, 183, 298, 339], "ζ = 1/2": [-147, -145, -57, -50, 20, 29, 53, 111, 180, 183, 296, 340], "ζ = 3/4*": [-145, -140, -57, -54, 26, 39, 68, 113, 177, 182, 294, 341], "ζ = 1": [-145, -136, -60, -53, 29, 43, 74, 114, 176, 182, 293, 341]}, "(0, 0, ζ)": {"ζ = 0": [-145, -60, -41, 0, 0, 0, 107, 183, 185, 232, 295, 299], "ζ = 1/8*": [-129, -52, 23, 51, 52, 54, 107, 192, 194, 229, 296, 299], "ζ = 1/4*": [-75, -11, 51, 89, 107, 111, 118, 210, 211, 225, 298, 300], "ζ = 3/8*": [49, 55, 73, 92, 145, 145, 169, 222, 225, 227, 299, 300], "ζ = 1/2": [69, 69, 86, 86, 157, 157, 212, 212, 231, 231, 300, 300]}}, "density_of_states": {"bin_width_cm-1": 20, "percent_of_modes": [1, 3, 5, 9, 11, 7, 7, 4, 2, 8, 9, 6, 0, 0, 8, 7, 1, 0], "percent_imaginary": 12.8}, "mean_frequency_cm-1": null, "zero_point_energy_meV_per_atom": null, "vibrational_entropy_J_per_K_mol_atoms": null, "isochoric_heat_capacity_J_per_K_mol_atoms": null}, "structure": {"cell": {"a": 3.854, "b": 10.839, "c": 3.841}, "sites": [["Ge", "4c", 0, 0.1351, 0.25], ["S", "4c", 0, 0.3523, 0.25]], "relaxed_in": "r²SCAN+rVV10", "starting_structure": "a calculated one from the Alexandria database"}, "ground_state": {"method": "r²SCAN+rVV10", "program": "our DFT code", "energy_above_hull_meV_per_atom": 88, "magnetic_order": "none"}, "notes_on_the_results": {"notes": ["For the interpolation, each force constant, apart from the dipoles' part, which is summed by Ewald's method, is shared among its pair's periodic images, with weights that fall as the seventh power of their distance, and the shares are then adjusted to meet Born and Huang's conditions of rotational invariance and zero stress. That leaves the modes at the superlattice's own wavevectors as they were calculated.", "There are imaginary modes at 7 of the 12 wavevectors that were calculated. The lowest calculated mode is 156i cm⁻¹ at Γ. It has 69% of its kinetic energy on S and 31% on Ge, and moves the atoms mostly along c. S moves furthest. So the crystal would distort at 0 K, unless zero-point motion prevents it. Heat can make such a structure stable, which harmonic phonons can't show.", "The sums over the modes don't count as values, since they need every mode to be real. With every imaginary mode, which is 12.8% of all, taken as a real one of the same size, the sums over the zone give a mean frequency of 152 cm⁻¹, a zero-point energy of 28.2 meV per atom, and at 298 K an entropy of 38.7 and a heat capacity of 23.5 J/(K·mol of atoms). The lowest gap in the spectrum runs from 240 to 293 cm⁻¹.", "The dispersion's lines are in the reciprocal axes of the conventional cell, and run from Γ up to the wave that doubles the primitive cell. A point with * is interpolated, which is least sure for the lowest branches, and can make a real mode imaginary, or an imaginary one real. At ζ = 0 the longitudinal modes have their shift for that direction.", "The remaining notes are on the crystal's structure and ground state.", "Another structure of this formula, a measured one (COD 2107064) in space group Pnma, lies 68 meV per atom below the crystal.", "At its size, the gap in r²SCAN+rVV10 is typically 20 to 40% too narrow, by our tests, and can be under half the real one."]}, "run_times": {"this_property": ["Our DFT code, r²SCAN+rVV10 single point (4 atoms, 768 k-points): 12 s on 4 vCPUs (Intel Xeon).", "Our DFT code, r²SCAN+rVV10 single point, 42 runs: from 7 s (4 atoms, 768 k-points) to 42 s (16 atoms, 192 k-points) on 16 vCPUs, summing to 18 min.", "Our DFT code, r²SCAN DFPT permittivity and Born charges with their ground state (4 atoms, 256 k-points, 3,456-point k-mesh for the density and further k-points of its own for the field's response): 3.6 min on 4 vCPUs (Intel Xeon).", "phonopy, phonon spectrum and thermal properties from given force constants (4 atoms): 2 s on 4 vCPUs (AMD EPYC).", "phonopy, phonon spectrum and thermal properties from given force constants (4 atoms): 8 s on 1 vCPU (Intel Xeon).", "phonopy, phonon density of states from given force constants (4 atoms): 3 s on 1 vCPU (Intel Xeon).", "phonopy, phonon dispersion from given force constants (4 atoms): 1 s on 1 vCPU (Intel Xeon).", "Together these used 5.1 vCPU-hours."]}}